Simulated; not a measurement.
{"material": "amorphous SiO₂/largely crystalline HfO₂ with an oxide layer of 50% Dy and 50% Y", "family": "dipole layers between amorphous silica and largely crystalline hafnia", "design": {"dopant": "Dy", "codopant": "Y", "share": 50}, "added_cations_1e14_per_cm2": {"Dy": 3.63, "Y": 3.63}, "method": "Learned potentials made this structure. NEP89 quenched the two films, and PET-MAD relaxed them, and then, with every mass set to 25 u, melted the middle of the stack at 5000 K, held it at 3200 K for 4.5 ps, cooled it to 1400 K in 9 ps and then to 100 K, and relaxed it. r²SCAN in our DFT code at 500 eV (PAW, Γ point, dipole correction) then relaxed it for up to 12 steps, towards 0.12 eV/Å. Atoms tagged 0 stayed where the potentials put them, and those tagged 2 moved as one body. The undoped stacks' and crystalline oxides' values were calculated beforehand in our DFT code, with the same PAW files. A threshold shift is the vacuum step of a blank, which is the same stack with a layer of HfO₂, less this stack's. The learned potential is poor for open 4f shells, so it melted Y in place of Dy, and only the DFT relaxation tells the two apart. There Dy is trivalent, with its 4f electrons held in the core, so their levels are left out of the gap.", "check_against_measurements": "This method missed its check: for six elements, differences between mean shifts were 0.32 V off, where 0.25 was allowed and predicting no change gives 0.44. That supports a large change's direction, and not its size. The other quantities are unchecked. Measured with Dy alone, in other stacks: about −0.25 V from a 1 nm cap, of which an unknown share reached the interface (Van Elshocht et al., Journal of Vacuum Science and Technology B 27, 209, 2009). Measured with Y alone, in other stacks: −0.14 V for 0.1 nm of its oxide, and −0.22 V for 0.7 nm (Zheng et al., IEEE Transactions on Electron Devices, 2022).", "limits": "There is no silicon channel, gate metal or fixed charge, and the layer was put at the interface by hand. The potentials have no explicit long-range electrostatics. PET-MAD's energies favour large dipoles more than r²SCAN's do, so it probably exaggerates differences between layers. The slab's free faces can set its gap. The melt's height is fixed by an assumed volume for each oxide, which the added thickness mostly repeats.", "note": "This is one small glass. Its step scatters from glass to glass by 0.6 to 1.2 V, depending on the layer, so only the mean of many is a prediction. A state's shares are as our DFT code divides it among the atoms, and another division would give other shares.", "caution": "Some of these results are doubtful; see the notes after them.", "zero_of_the_shifts": "The blank only adds HfO₂ to HfO₂, which should shift nothing, yet its vacuum step lies 0.26 ± 0.05 V from that of the stack with no layer, for an unknown cause. So the zero of these shifts is unsure by about that much, and those from the blank were mostly more negative than the measured ones.", "threshold_shift_of_all_cells_V": {"mean": -0.301, "standard_error": 0.07, "cells": 128, "mean_from_the_stack_with_no_layer": -0.036}, "r2SCAN": {"vacuum_step_hafnia_less_silica_eV": -1.473, "slab_gap_eV": 3.875, "highest_filled_state_shares": {"O": 0.95, "Si": 0.02, "Hf": 0.0, "Dy": 0.01, "Y": 0.01}, "lowest_empty_state_shares": {"O": 0.43, "Si": 0.0, "Hf": 0.56, "Dy": 0.0, "Y": 0.01}, "threshold_shift_V": -0.12, "largest_force_left_eV_per_angstrom": 0.09, "dopants": {"Dy": {"effective_coordination_number": 5.1, "oxygen_bond_angstrom": 2.247, "share_of_its_oxygens_on_Si": 0.55, "share_of_its_oxygens_on_Hf": 0.55}, "Y": {"effective_coordination_number": 5.37, "oxygen_bond_angstrom": 2.286, "share_of_its_oxygens_on_Si": 0.36, "share_of_its_oxygens_on_Hf": 0.77}}, "Si_O_Si_bridges": 40, "oxygens_on_one_Si": 15, "O_O_bonds": 0}, "structure_from_the_learned_potentials": {"cell_angstrom": [10.5, 10.5, 29.0], "elements": "O O O Si O O Si O O Si Si Si O O Si Si O Si O Si O Si Si Si O O Si O Si O O O Si Si O O Si O O Si O O Si O O O O O O O O O O Si O Si Si O O Si O O O O O O O O Si O O O O O O O Hf Hf Hf Hf Hf Hf O Hf O Hf O O O O Hf O Hf O O O Hf O O Hf O O O O O O Hf Hf O O O O Hf Hf O O O O O O O O O O Hf O O O O O Hf Hf Hf Hf O Hf O Hf O O O O O Hf O O Dy O O O Y O Y Dy Dy O O O Dy O Y O Y O", "tags": "10010000100000111011110111110010001010000100001011110011000110000111010121122221211111121222112222112211111121212121211121222121221122221212122111111111111111111111", "positions_angstrom": [[8.944, 0.471, 11.105], [1.394, 6.51, 7.334], [8.62, 4.161, 5.077], [0.446, 6.964, 11.046], [8.257, 10.079, 8.617], [5.277, 7.773, 5.549], [3.845, 8.242, 6.116], [9.301, 0.424, 6.515], [5.007, 8.441, 9.94], [4.896, 7.31, 8.827], [1.675, 0.043, 8.702], [8.517, 4.153, 8.205], [9.757, 8.275, 7.248], [2.667, 0.768, 7.665], [7.89, 10.253, 10.201], [6.605, 3.008, 11.244], [5.566, 4.158, 11.553], [6.628, 7.547, 6.402], [4.342, 5.975, 9.447], [2.839, 1.584, 10.962], [3.992, 2.175, 9.9], [8.247, 8.059, 15.253], [4.367, 3.67, 6.12], [2.09, 0.58, 13.716], [7.515, 8.643, 11.083], [10.376, 5.403, 11.304], [8.79, 5.06, 11.061], [9.942, 7.934, 11.925], [2.022, 5.938, 5.952], [6.277, 7.185, 7.969], [6.743, 8.191, 16.001], [3.202, 4.806, 5.985], [3.911, 0.792, 6.655], [8.727, 9.536, 7.166], [6.455, 2.619, 9.598], [3.847, 7.892, 7.72], [8.376, 7.723, 12.187], [3.892, 2.138, 5.697], [4.679, 3.568, 7.709], [0.535, 7.675, 8.055], [0.061, 2.708, 6.246], [6.292, 0.012, 10.502], [7.195, 4.681, 5.747], [7.486, 8.92, 6.335], [1.434, 8.998, 8.298], [0.747, 5.16, 5.235], [7.965, 8.177, 13.667], [3.81, 9.864, 5.874], [0.043, 7.172, 9.494], [6.748, 1.879, 12.357], [4.788, 8.715, 17.769], [2.156, 2.985, 11.442], [7.202, 4.192, 7.285], [10.064, 4.243, 5.896], [7.964, 6.194, 11.888], [5.779, 9.09, 11.158], [5.148, 2.332, 8.637], [7.341, 6.294, 5.686], [0.371, 0.977, 8.501], [5.804, 9.397, 16.653], [2.138, 0.331, 10.196], [2.702, 7.331, 5.362], [9.688, 4.899, 7.348], [8.979, 2.593, 8.321], [5.714, 4.137, 5.269], [1.939, 7.267, 11.443], [3.04, 5.406, 12.924], [8.371, 5.072, 9.508], [9.943, 1.676, 7.37], [2.314, 9.555, 14.218], [5.21, 1.019, 7.651], [3.027, 0.782, 12.377], [10.041, 0.87, 23.923], [1.528, 0.586, 16.739], [2.176, 1.773, 19.042], [1.292, 3.263, 21.907], [3.045, 4.68, 22.388], [1.292, 2.018, 23.495], [8.298, 7.262, 23.498], [1.326, 3.483, 19.705], [6.544, 4.681, 22.388], [8.417, 3.588, 19.738], [2.571, 1.828, 14.643], [8.083, 0.002, 19.063], [1.705, 6.681, 18.233], [2.631, 2.44, 16.717], [6.508, 9.845, 20.25], [8.303, 8.512, 21.916], [10.112, 4.586, 20.344], [1.294, 5.791, 22.108], [10.045, 9.926, 22.401], [1.296, 8.512, 21.915], [0.666, 0.509, 18.815], [10.249, 7.29, 19.896], [10.048, 8.559, 23.878], [3.043, 8.561, 23.871], [8.293, 2.015, 23.493], [3.042, 3.313, 23.863], [8.275, 8.406, 18.534], [8.291, 7.164, 20.047], [10.042, 3.311, 23.868], [4.793, 0.542, 22.104], [1.207, 9.07, 18.267], [8.366, 5.564, 18.68], [7.521, 2.024, 18.798], [3.049, 4.503, 20.315], [4.85, 8.692, 19.813], [4.74, 5.405, 19.716], [4.795, 5.795, 22.1], [1.96, 4.023, 17.896], [6.541, 3.312, 23.859], [4.657, 5.478, 17.724], [3.042, 9.929, 22.397], [9.576, 4.322, 15.658], [3.048, 6.118, 23.916], [6.536, 4.462, 20.258], [8.296, 0.539, 22.109], [9.856, 10.164, 20.196], [10.495, 2.688, 16.276], [3.026, 7.25, 15.525], [3.043, 0.872, 23.919], [9.504, 0.379, 17.642], [1.291, 0.54, 22.11], [4.791, 3.268, 21.905], [6.543, 9.93, 22.396], [5.079, 8.662, 12.501], [6.545, 6.118, 23.916], [6.797, 10.44, 17.376], [8.299, 3.263, 21.907], [8.296, 5.792, 22.104], [10.053, 0.757, 15.734], [2.587, 5.673, 16.734], [4.792, 2.018, 23.489], [4.796, 7.265, 23.494], [10.044, 6.116, 23.921], [10.045, 4.678, 22.393], [7.603, 4.073, 16.377], [1.295, 7.263, 23.499], [4.797, 10.079, 15.647], [6.546, 8.56, 23.868], [3.026, 9.57, 20.232], [4.794, 8.517, 21.912], [6.541, 0.872, 23.917], [1.707, 7.898, 19.866], [8.328, 1.402, 15.022], [8.248, 3.587, 11.476], [2.877, 9.287, 16.368], [4.526, 2.269, 16.996], [0.42, 0.837, 13.738], [9.462, 9.0, 15.741], [6.604, 2.052, 16.635], [10.116, 2.306, 19.414], [3.209, 7.629, 13.222], [8.844, 1.835, 12.847], [6.816, 5.98, 17.164], [0.487, 5.662, 16.164], [9.983, 3.844, 13.818], [3.586, 7.077, 19.992], [3.656, 4.718, 10.953], [2.769, 4.126, 15.511], [10.204, 7.37, 17.489], [6.163, 7.033, 19.726], [1.795, 3.785, 13.596], [8.558, 6.547, 15.804]]}, "structure_after_r2SCAN": {"cell_angstrom": [10.5, 10.5, 29.0], "elements": "O O O Si O O Si O O Si Si Si O O Si Si O Si O Si O Si Si Si O O Si O Si O O O Si Si O O Si O O Si O O Si O O O O O O O O O O Si O Si Si O O Si O O O O O O O O Si O O O O O O O Hf Hf Hf Hf Hf Hf O Hf O Hf O O O O Hf O Hf O O O Hf O O Hf O O O O O O Hf Hf O O O O Hf Hf O O O O O O O O O O Hf O O O O O Hf Hf Hf Hf O Hf O Hf O O O O O Hf O O Dy O O O Y O Y Dy Dy O O O Dy O Y O Y O", "tags": "10010000100000111011110111110010001010000100001011110011000110000111010121122221211111121222112222112211111121212121211121222121221122221212122111111111111111111111", "positions_angstrom": [[9.11, 0.352, 11.078], [1.394, 6.51, 7.334], [8.62, 4.161, 5.077], [0.554, 6.842, 10.994], [8.257, 10.079, 8.617], [5.277, 7.773, 5.549], [3.845, 8.242, 6.116], [9.301, 0.424, 6.515], [5.058, 8.492, 9.891], [4.896, 7.31, 8.827], [1.675, 0.043, 8.702], [8.517, 4.153, 8.205], [9.757, 8.275, 7.248], [2.667, 0.768, 7.665], [7.992, 10.177, 10.22], [6.711, 2.916, 11.259], [5.647, 4.037, 11.592], [6.628, 7.547, 6.402], [4.402, 5.983, 9.508], [2.962, 1.478, 10.941], [3.99, 2.178, 9.843], [8.753, 7.865, 15.139], [4.367, 3.67, 6.12], [2.541, 0.392, 13.572], [7.658, 8.544, 11.009], [10.445, 5.301, 11.205], [8.852, 5.003, 11.022], [10.095, 7.827, 11.893], [2.022, 5.938, 5.952], [6.277, 7.185, 7.969], [7.309, 7.94, 15.997], [3.202, 4.806, 5.985], [3.911, 0.792, 6.655], [8.727, 9.536, 7.166], [6.466, 2.56, 9.604], [3.847, 7.892, 7.72], [8.525, 7.649, 12.135], [3.892, 2.138, 5.697], [4.679, 3.568, 7.709], [0.535, 7.675, 8.055], [0.061, 2.708, 6.246], [6.414, -0.048, 10.593], [7.195, 4.681, 5.747], [7.486, 8.92, 6.335], [1.434, 8.998, 8.298], [0.747, 5.16, 5.235], [8.217, 8.113, 13.633], [3.81, 9.864, 5.874], [0.073, 7.134, 9.478], [6.968, 1.806, 12.376], [5.307, 8.514, 17.608], [2.279, 2.812, 11.553], [7.202, 4.192, 7.285], [10.064, 4.243, 5.896], [8.064, 6.124, 11.897], [5.905, 8.988, 11.135], [5.148, 2.332, 8.637], [7.341, 6.294, 5.686], [0.371, 0.977, 8.501], [6.355, 9.184, 16.525], [2.13, 0.308, 10.2], [2.702, 7.331, 5.362], [9.688, 4.899, 7.348], [8.979, 2.593, 8.321], [5.714, 4.137, 5.269], [2.063, 7.074, 11.369], [3.202, 5.222, 12.876], [8.345, 5.076, 9.496], [9.943, 1.676, 7.37], [2.734, 9.37, 14.091], [5.21, 1.019, 7.651], [3.444, 0.583, 12.21], [10.74, 0.553, 23.735], [2.058, 0.368, 16.563], [2.828, 1.486, 18.838], [1.99, 2.947, 21.72], [3.743, 4.364, 22.201], [1.99, 1.701, 23.307], [8.996, 6.946, 23.31], [1.997, 3.194, 19.522], [7.242, 4.365, 22.2], [9.1, 3.346, 19.515], [3.079, 1.596, 14.513], [8.726, -0.258, 18.891], [2.296, 6.358, 18.095], [3.238, 2.183, 16.566], [7.2, 9.488, 20.076], [9.002, 8.195, 21.728], [10.804, 4.3, 20.166], [1.992, 5.474, 21.92], [10.743, 9.61, 22.213], [1.994, 8.196, 21.727], [1.29, 0.246, 18.594], [10.913, 7.054, 19.747], [10.746, 8.242, 23.69], [3.742, 8.244, 23.683], [8.991, 1.699, 23.305], [3.74, 2.996, 23.676], [8.967, 8.132, 18.333], [8.98, 6.92, 19.866], [10.741, 2.995, 23.681], [5.491, 0.226, 21.917], [1.867, 8.79, 18.06], [9.103, 5.333, 18.488], [8.17, 1.75, 18.683], [3.733, 4.187, 20.126], [5.509, 8.394, 19.628], [5.392, 5.108, 19.533], [5.493, 5.478, 21.912], [2.542, 3.765, 17.71], [7.239, 2.995, 23.671], [5.239, 5.223, 17.549], [3.74, 9.612, 22.21], [10.013, 4.15, 15.534], [3.746, 5.801, 23.729], [7.234, 4.221, 20.059], [8.994, 0.222, 21.921], [10.52, 9.897, 20.0], [11.058, 2.51, 15.98], [3.452, 7.06, 15.395], [3.741, 0.556, 23.732], [10.098, 0.132, 17.45], [1.989, 0.224, 21.922], [5.489, 2.952, 21.717], [7.241, 9.613, 22.209], [5.311, 8.407, 12.466], [7.243, 5.802, 23.728], [7.358, 10.203, 17.267], [8.997, 2.946, 21.719], [8.994, 5.475, 21.917], [10.571, 0.568, 15.532], [3.211, 5.414, 16.569], [5.49, 1.702, 23.301], [5.494, 6.948, 23.307], [10.742, 5.8, 23.733], [10.743, 4.362, 22.205], [8.129, 3.863, 16.364], [1.993, 6.947, 23.312], [5.391, 9.838, 15.463], [7.244, 8.244, 23.681], [3.706, 9.276, 20.053], [5.492, 8.2, 21.725], [7.239, 0.555, 23.73], [2.373, 7.619, 19.666], [8.797, 1.19, 14.912], [8.348, 3.517, 11.409], [3.444, 9.099, 16.184], [5.11, 1.968, 16.886], [0.894, 0.693, 13.573], [10.012, 8.78, 15.541], [7.182, 1.83, 16.536], [10.782, 2.051, 19.173], [3.432, 7.403, 13.106], [9.097, 1.773, 12.75], [7.408, 5.833, 17.123], [1.078, 5.37, 15.925], [10.24, 3.687, 13.673], [4.254, 6.774, 19.826], [3.742, 4.569, 10.91], [3.452, 3.87, 15.377], [10.85, 7.111, 17.292], [6.83, 6.735, 19.363], [2.093, 3.574, 13.684], [9.106, 6.333, 15.619]]}, "notes_on_the_results": {"known_limit": "Where our DFT code holds a lanthanide's 4f shell in the core, it uses pslibrary's PAW files with an added f projector. That projector was set by agreement with VASP, so a repeat in VASP isn't wholly independent. "}, "run_times": ["melt and quench of 2 cells with the learned potential PET-MAD, 64 runs (164 atoms): 2,441 to 5,552 s each on 4 vCPUs (AMD EPYC, Intel Xeon).", "r²SCAN relaxation in our DFT code, 128 runs (164 atoms): 108 to 2,228 s each on 16 vCPUs (AMD EPYC, Intel Xeon).", "HSE06 single point in our DFT code, 4 runs (164 atoms): 458 to 1,429 s each on 16 vCPUs (AMD EPYC, Intel Xeon)."]}